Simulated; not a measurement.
{"formula": "ScRu2Al2", "space_group": "P4/mbm", "property": "plasma frequency and Fermi velocity", "method": {"name": "r²SCAN", "program": "The DFT code and BoltzTraP2 26.3.1", "known_error": "In our tests on 28 metals, its plasma frequencies missed the measured ones by 13% in the median and were mostly too high, most of all in the magnets Fe and FeSn, at 1.7 and 2.6 times the measured."}, "notes": ["BoltzTraP2 interpolated the bands from 150 irreducible k-points. The sums over the Fermi surface are at 300 K, without spin–orbit coupling. The plasma frequency is Drude's, unscreened. All electrons are taken to have one mean free path λ, which isn't calculated. Correlations that make electrons heavier are left out."], "values": {"plasma_frequency_eV": 3.59, "rms_fermi_velocity_1e5_m_per_s": 4.34, "resistivity_times_mean_free_path_1e-16_ohm_m2": 17.9, "lowest_plasma_frequency_eV": 3.1, "highest_plasma_frequency_eV": 3.82, "resistivity_times_mean_free_path_along_best_axis_1e-16_ohm_m2": 16.1, "resistivity_times_mean_free_path_along_worst_axis_1e-16_ohm_m2": 22.8}, "structure": {"cell": {"a": 7.111, "c": 2.994}, "sites": [["Sc", "2a", 0, 0, 0], ["Ru", "4h", 0.1674, 0.6674, 0.5], ["Al", "4g", 0.3721, 0.8721, 0]], "relaxed_in": "r²SCAN", "starting_structure": "a calculated one from the Alexandria database"}, "ground_state": {"method": "r²SCAN", "program": "dft", "energy_above_hull_meV_per_atom": 59, "magnetic_order": "none"}, "notes_on_the_results": {"notes": ["The plasma frequency is 3.82 eV in the ab plane and 3.10 along c, with a root mean square of 3.59. On their own k-mesh, these sums have 0.40 states per eV and atom at the Fermi level.", "The resistivity times λ is 16.1 × 10⁻¹⁶ Ω m² in the ab plane and 22.8 along c, with a harmonic mean of 17.9."]}, "run_times": {"this_property": ["r²SCAN single point with band energies (10 atoms, 288 k-points, bands at 66 k-points): 18 s on 4 vCPUs (AMD EPYC).", "r²SCAN single point with band energies, 2 runs (10 atoms, 288 k-points): 9 s (bands at 150 k-points) and 11 s (bands at 320 k-points) on 16 vCPUs (AMD EPYC).", "BoltzTraP2, band interpolation and Boltzmann transport, 2 runs (10 atoms, 7 bands): 3 s (66 irreducible k-points) and 3 s (150 irreducible k-points) on 4 vCPUs (AMD EPYC).", "Together these used 6.9 vCPU-minutes."]}}